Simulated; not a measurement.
{"property": "capture of carriers at a defect's level", "host": "monoclinic HfO₂", "formula": "HfO2", "space_group": "P2_1/c", "defect": "N on a site of O next to Sr on a site of Hf", "symbol": "N_O–Sr_Hf", "level": "(-1/-2)", "lies_on": "site 1 of O's 2 kinds (4 Hf at a mean 2.20 Å in the crystal)", "method": "Every value is calculated by DFT, and not measured, in our plane-wave PAW DFT code. Each is under its method's name: the screened hybrid HSE06; DD-r²SCAN, which is r²SCAN with a share of 1/ε∞ = 0.22 of unscreened exact exchange; the middle-range hybrid HISS; or plain r²SCAN, whose gap is too narrow. The cell has 144 sites, on r²SCAN's lattice, with one mean-value k-point and smooth cutoffs centred on 510 eV (HSE06 and HISS) and 540 eV (DD-r²SCAN and r²SCAN). Each charge's start came from a search of many sites, shapes and spins in r²SCAN and HSE06, on an earlier build. HSE06 relaxed those starts. To find two states that a downhill path joins, one charge's structure is then given the other charge and relaxed. Each method relaxed both states at those spins, and followed each along the line through the minima, with closed shells kept unpolarised. Lower electronic states were searched for at both minima's structures, and not at the other points. The points take a looser SCF tolerance than the default, which moved a test's energy by under 0.2 meV. Where the carrier leaves its orbital on the defect, the difference of the two curves is extended as a straight line. Levels have Kumagai and Oba's correction (Phys. Rev. B 89, 195205), and count from that method's own band edges. The ions beyond the cell are added, as a second vibration that a point charge displaces, to the relaxation energies, Huang–Rhys factors, light, barriers and cross-sections. Cross-sections follow Alkauskas, Yan and Van de Walle (Phys. Rev. B 90, 075202), on each method's anharmonic curves. All take HSE06's electron–phonon coupling with the bands within 26 meV of the edge, uncorrected for the cell's charge, and a point charge's Sommerfeld factor at HSE06's harmonic mean mass. That analysis is by our own code. There is no spin–orbit coupling, dispersion term, vibrational entropy or narrowing of the gap by vibrations.", "lab_check": {"result": "This kind missed most of the marks that were set before it was compared with measurements. Only its levels passed. The figures are HSE06's, mostly for Si, Ge and GaN, and no gate oxide or silicon nitride was checked.", "levels": "Passed in HSE06 and DD-r²SCAN, and missed in the other two. 55 of 57 were found, and missed by 0.13 eV on average (10% of the gap), and by up to 0.67. DD-r²SCAN's missed by 0.13, HISS's by 0.18 and r²SCAN's by 0.28. Differences within a host missed by 0.14 eV, which is 90% of their mean size, though those over 0.2 eV had the right sign in 93% of pairs. The only three in oxides (Ga₂O₃ and ZnO) were all about 0.4 eV too shallow (34 to 71% of their depth). HSE06's gaps of GaN and AlN are 8% too narrow, and the other hybrids' 5 to 16% too wide. Oxides' gaps may be further off.", "relaxation_energies": "Missed. 20 were too large by 0.17 eV on average (53% of the measured mean), as an offset and not a factor, and the other hybrids' were larger still. In GaN about 0.07 eV of that comes from how the measured ones are defined. Changes within a host were good to 28%, and those over 0.1 eV had the right sign in 96% of pairs. Ten phonon energies were 37% too low, largely as they leave out the ions beyond the cell.", "light": "Missed. All 16 energies were too low, by 0.45 eV on average (17%; DD-r²SCAN's missed by 12% and HISS's by 11%) and by up to 1.3 in ZnO, though changes over 0.2 eV within a host all had the right sign. Ten widths in GaN were within 11% on average, but their order was unreliable.", "cross_sections": "Missed badly. 30 of 44 got a value. The 16 that release under three times their relaxation energy were off by a median factor of 10, and by up to 10⁵. The other 14 were off by a median factor of about 6,000, and by up to 10¹⁰ or more, nearly all too low, as were all 7 at attractive centres.", "barriers": "Missed. The cross-sections' own had a value for only 11, which missed by 0.02 eV on average, or as much as their size. Of the 16 classical barriers on the curves, 8 were under 0.1 eV, and the rest were 0.12 to 2.3 eV. So a high barrier or a small cross-section here doesn't show that the real capture is slow."}, "known_error": "A random sample, of 69 levels of 25 defects, was repeated in HSE06 in a cell about twice as large, at one k-point. In gaps over 2 eV the levels moved by 0.3% of the gap on average, the relaxation energies by 1.5% of their mean and the barriers by 5% of theirs. In narrower gaps those were 1.3%, 7% and 27%, the last mostly in a few cases. Cross-sections typically moved under twofold, but at worst by over 10⁵ (in Ge). By the later, fuller set of those repeats, about one in nine distances between the minima, and one in seven Huang–Rhys factors, moved by 10% or more. Searching 26 crossings in all coordinates changed their barriers by about 20% of their mean, and lowered 5 by over 0.1 eV. In a small cell, VASP's HSE06 repeated 172 sums of the two relaxation energies to 0.3% of their mean in the wider gaps, and to 0.5% in the narrower. In one more it ended in another electronic state, and was 55% higher. A barrier that rests on an extended curve is rough. Searching 61 defects again, with three times the random moves, found a lower state at 7 of their 183 stable charges (4%).", "definitions": "Q is the mass-weighted distance along the straight line from the higher charge's minimum (x = 0) to the lower's (x = 1). A charge's relaxation energy is its energy at the other's structure above its own minimum. Its phonon energy is from the cell's curvature along Q about that minimum, and its Huang–Rhys factor counts the phonons in its relaxation. A barrier on the curves is the least classical energy at which the two states meet, with the carrier at its band's edge. Tunnelling or a crossing off the line can make a real activation energy far lower, and a repulsive centre's field adds to it. Marcus's is (released − λ)²/4λ, for the mean relaxation energy λ, where the two are within twofold. A capture is inverted if it releases more than the final charge's relaxation energy. Light's energies are vertical ones, between the level and that band's edge. They're given where they lie in the gap and both charges keep the carrier on the defect, and don't show that it glows. A width is at half height, for a Gaussian. It takes one vibration along the line for all those in the cell, and so is narrower than they would give wherever soft and stiff ones both take part. A cross-section is for direct capture by many phonons alone, into one final structure, and is the coefficient over √(3kT/m), with the density-of-states mass. It leaves out capture through excited or hydrogen-like states, other vibrations, Auger capture and light, so a real one can be far larger. The carrier is taken to be in its band, though many oxides trap holes by themselves. A host's atom between the sites, with an empty site beside it, has sometimes just swung aside by about 1 Å, with its bonds whole. A small v is a vacancy.", "notes_with_values_in_HSE06_unless_they_name_another_method": ["In this host HSE06 traps a hole with no defect, about 0.11 eV from its band's edge. So a defect binds one only by as much as its level is deeper than that.", "Some of these results are doubtful; see the notes after them."], "band_gap_eV": {"HSE06": 5.72, "DD-r²SCAN": 6.58, "HISS": 6.58, "r²SCAN": 4.59}, "level_above_valence_band_eV": {"HSE06": 1.67, "DD-r²SCAN": 1.82, "HISS": 2.03, "r²SCAN": 0.76}, "distance_between_the_minima_u½Å": {"HSE06": 5.32, "DD-r²SCAN": 5.32, "HISS": 5.38, "r²SCAN": 5.18}, "longest_move_of_an_atom_Å": {"HSE06": 0.83, "DD-r²SCAN": 0.83, "HISS": 0.84, "r²SCAN": 0.8}, "part_of_each_relaxation_energy_from_ions_beyond_the_cell_eV": 0.28, "states": [{"charge": -1, "net_spin_μB": 0, "structure_in_HSE06": "One Sr lies on a 7-fold site of Hf, with 6 O at 2.26 to 2.43 Å and 1 N at 2.92 Å. One N lies 0.70 Å from a 4-fold site of O, with 1 O at 1.54 Å, 3 Hf at 2.12 to 2.29 Å and 1 Sr at 2.92 Å. Those two atoms are 2.92 Å apart.", "relaxation_energy_eV": {"HSE06": 1.82, "DD-r²SCAN": 1.8, "HISS": 2.07, "r²SCAN": 1.16}, "phonon_energy_meV": {"HSE06": 62, "DD-r²SCAN": 60, "HISS": 67, "r²SCAN": 54}, "Huang_Rhys_factor": {"HSE06": 28.0, "DD-r²SCAN": 29.0, "HISS": 30.0, "r²SCAN": 20.0}}, {"charge": -2, "net_spin_μB": 1, "structure_in_HSE06": "One Sr lies on a 7-fold site of Hf, with 6 O at 2.26 to 2.44 Å and 1 N at 2.47 Å. One N lies on a 4-fold site of O, with 3 Hf at 2.15 to 2.21 Å, 1 Sr at 2.47 Å and 5 O at 2.58 to 2.79 Å. Those two atoms are 2.47 Å apart.", "relaxation_energy_eV": {"HSE06": 4.14, "DD-r²SCAN": 4.46, "HISS": 4.66, "r²SCAN": 3.94}, "phonon_energy_meV": {"HSE06": 33, "DD-r²SCAN": 33, "HISS": 34, "r²SCAN": 32}, "Huang_Rhys_factor": {"HSE06": 120.0, "DD-r²SCAN": 130.0, "HISS": 130.0, "r²SCAN": 120.0}}], "electron_capture": {"reaction": "N_O–Sr_Hf(-1) + e⁻ → N_O–Sr_Hf(-2)", "centre": "repulsive", "energy_released_eV": {"HSE06": 4.05, "DD-r²SCAN": 4.76, "HISS": 4.55, "r²SCAN": 3.82}, "barrier_rests_on_an_extended_curve_in": "HSE06, DD-r²SCAN, HISS and r²SCAN", "barrier_on_the_curves_eV": {"HSE06": 0.01, "DD-r²SCAN": 0.0, "HISS": 0.02, "r²SCAN": 0.01}, "emitted_light_eV": {"DD-r²SCAN": 0.3}, "absorbed_light_that_frees_the_carrier_eV": {"DD-r²SCAN": 6.56}, "no_cross_section": "No usable electron–phonon coupling was obtained."}, "hole_capture": {"reaction": "N_O–Sr_Hf(-2) + h⁺ → N_O–Sr_Hf(-1)", "centre": "attractive", "energy_released_eV": {"HSE06": 1.67, "DD-r²SCAN": 1.82, "HISS": 2.03, "r²SCAN": 0.76}, "barrier_on_the_curves_eV": {"HSE06": 0.02, "DD-r²SCAN": 0.0, "HISS": 0.0}, "absorbed_light_that_frees_the_carrier_eV": {"DD-r²SCAN": 6.28}, "doubts_on_the_cross_section": "The coupling was taken at a minimum beyond the stretch over which the curves follow one orbital, so it may be another orbital's. A value over 1.4e-14 cm² passes what s-wave scattering allows at 300 K, so it only shows that the capture is very fast.", "direct_multiphonon_cross_section_at_300_K_cm²": {"HSE06": 1.7e-12, "DD-r²SCAN": 2e-12, "HISS": 2.1e-12, "r²SCAN": 6.7e-14}, "its_range_among_the_hybrids_in_decades": 0.1, "in_HSE06": {"coupling_eV_per_u½Å": 0.021, "coupling_taken_at": "N_O–Sr_Hf(-1)", "Sommerfeld_factor_at_300_K": 30.0, "coefficient_at_300_K_cm³_per_s": 1.1e-05, "cross_section_cm²": {"150 K": 3.6e-12, "450 K": 1e-12}, "its_activation_energy_near_300_K_eV": -0.03}}, "agreement_between_methods": {"the_level_lies": {"in the gap's lower half": "HSE06, DD-r²SCAN, HISS and r²SCAN"}, "the_lower_barrier_on_the_curves_is": {"neither, within 0.05 eV or both too high": "HSE06, DD-r²SCAN and HISS", "the electron's": "r²SCAN"}, "the_electron's_capture_is": {"not inverted": "HSE06, HISS and r²SCAN", "inverted": "DD-r²SCAN"}, "the_hole's_capture_is": {"not inverted": "HSE06, HISS and r²SCAN", "inverted": "DD-r²SCAN"}, "range_of_λ_among_the_hybrids_as_percent_of_its_mean": 12}, "atoms_in_HSE06": {"orbital_that_takes_the_carrier": "By Löwdin's projections at x = 0.43 and one k-point, which can make like atoms differ, it has 56% on N1 (mostly p) and 23% on O1 (mostly p), and 1% on the half of the atoms that is furthest from the defect.", "bonds_and_near_distances_that_change_most_Å_from_-1_to_-2": ["O1–N1 1.539 → 2.767", "O1–Hf3 2.992 → 3.612", "Sr1–N1 2.919 → 2.474", "Hf5–O1 2.413 → 2.042", "Hf4–O1 2.267 → 2.041", "Hf5–O11 2.120 → 2.240"], "columns": "atom | place at x = 0, in Å from the defect's middle | move to x = 1, in Å | moments at x = 0 and 1, in μB | Bader charges likewise", "nearest_atoms": ["Sr1 | -0.79 0.76 -0.96 | -0.02 0.02 0.01 | 0.00 0.06 | 1.58 1.58", "N1 | 0.79 -0.76 0.96 | -0.32 0.33 -0.19 | 0.00 0.72 | -1.03 -1.32", "O1 | 1.70 -1.89 1.48 | 0.47 -0.66 -0.16 | 0.00 0.03 | -0.98 -1.35", "Hf1 | 1.40 -1.88 -0.73 | 0.00 0.00 0.12 | 0.00 0.02 | 2.69 2.73", "Hf2 | 1.05 1.16 2.12 | -0.05 0.04 -0.04 | 0.00 0.03 | 2.72 2.72", "O2 | -2.77 1.79 -1.33 | 0.01 0.05 -0.04 | 0.00 0.01 | -1.35 -1.35", "O3 | -1.91 -1.06 -0.21 | -0.09 0.04 -0.02 | 0.00 0.01 | -1.35 -1.34", "Hf3 | -1.26 -1.51 1.65 | -0.01 0.03 -0.04 | 0.00 0.02 | 2.72 2.72", "O4 | 0.00 2.25 0.61 | -0.01 0.10 -0.03 | 0.00 0.01 | -1.41 -1.40", "O5 | -1.58 0.05 -3.12 | -0.02 -0.02 0.02 | 0.00 0.00 | -1.35 -1.35", "O6 | 0.90 -0.50 -2.13 | 0.01 -0.01 0.03 | 0.00 0.01 | -1.40 -1.40", "O7 | 0.43 2.41 -2.26 | 0.01 -0.01 0.00 | 0.00 0.00 | -1.39 -1.39", "O8 | -0.13 -0.40 3.33 | 0.02 -0.02 -0.04 | 0.00 0.03 | -1.40 -1.40", "O9 | -0.12 -3.13 0.40 | -0.03 0.06 0.02 | 0.00 0.00 | -1.40 -1.41", "Hf4 | 3.91 -1.37 1.60 | -0.04 -0.09 -0.01 | 0.00 0.00 | 2.75 2.76", "Hf5 | 0.89 -4.08 2.05 | 0.10 0.04 -0.02 | 0.00 0.00 | 2.75 2.76", "O10 | 2.73 -4.94 2.18 | -0.02 -0.18 0.14 | 0.00 0.00 | -1.38 -1.37", "O11 | -0.09 -5.56 3.22 | -0.02 -0.03 0.02 | 0.00 0.00 | -1.40 -1.42"]}, "curves_in_HSE06": {"columns": "x | Q in u½Å | the cell's energy in eV above its own minimum, of N_O–Sr_Hf(-1) | of N_O–Sr_Hf(-2). Brackets mark a point that the curve leaves out, as one charge's electrons are changing their state there or before it, and a dash one that wasn't obtained.", "points": ["-0.33 | -1.76 | 2.675 | –", "-0.27 | -1.41 | 1.458 | –", "-0.19 | -1.02 | 0.627 | (4.911)", "-0.14 | -0.76 | 0.314 | (4.561)", "0.00 | 0.00 | 0.000 | (3.856)", "0.14 | 0.76 | 0.164 | 2.922", "0.29 | 1.52 | 0.486 | 1.957", "0.43 | 2.28 | 0.816 | 1.213", "0.57 | 3.04 | 1.083 | 0.674", "0.71 | 3.80 | 1.270 | 0.298", "0.86 | 4.56 | 1.403 | 0.074", "1.00 | 5.32 | 1.535 | 0.000", "1.20 | 6.36 | 1.805 | 0.138", "1.41 | 7.49 | 2.300 | 0.598", "1.63 | 8.65 | 3.074 | 1.403", "1.85 | 9.85 | 4.193 | 2.609"]}, "host_crystal": {"primitive_cell_Å": ["5.1136 0.0000 -0.0068", "0.0000 5.1816 0.0000", "-0.8647 0.0000 5.2237"], "supercell_matrix": [[-1, 2, -1], [1, 2, 1], [2, -1, -1]], "nearest_image_Å": 12.4, "means_over_directions_in_r²SCAN": {"optical_permittivity": 4.55, "static_permittivity": 17.6, "mean_longitudinal_optical_phonon_meV": 83}, "masses_of_one_band_and_valley_in_HSE06": {"electron": {"density_of_states": 1.6, "harmonic_mean": 1.3}, "hole": {"density_of_states": 3.1, "harmonic_mean": 2.7}}}, "notes_on_the_results": {"notes_with_values_in_HSE06_unless_they_name_another_method": ["This N_O–Sr_Hf(-1) lies 1.11 eV above the lowest that was found at that charge, which lies on site 2 of O's 2 kinds (3 Hf at a mean 2.08 Å in the crystal). The level between the two charges' lowest states, which needs a change of site, is at 2.77 eV from the valence band's edge.", "At the other charge's structure N_O–Sr_Hf(-1) has a lower electronic state than the one whose values are given: by 0.53 eV in HSE06 (net spin 2 μB), 0.73 eV in DD-r²SCAN (net spin 2 μB), 0.78 eV in HISS (net spin 2 μB) and 0.43 eV in r²SCAN (net spin 2 μB).", "N_O–Sr_Hf(-2) is never the lowest charge (a negative U), by at least 0.09 eV: -1 and -3 are equal at 2.69 eV from the valence band's edge, though their lowest states and its own aren't all on one kind of site.", "In HSE06, DD-r²SCAN, HISS and r²SCAN the carrier changes its orbital on the defect between the minima. The curves keep to one orbital, so barriers beyond that change are less sure.", "In HSE06, DD-r²SCAN, HISS and r²SCAN an atom moves by over 0.6 Å, so one straight vibration describes the change only roughly."]}, "run_times": ["HSE06 relaxation and search for lower electronic states in our DFT code, 4 runs (144 atoms): 34 to 45 s each on one H100.", "HSE06 in our DFT code: both charges' relaxations, the points of both curves, and the searches for lower electronic states (144 atoms): 334 s on one H100.", "HSE06 relaxation of the perfect supercell, and band edges in the primitive cell, in our DFT code (144 atoms): 19 s on one H200.", "HSE06 electron–phonon couplings with the band edges in our DFT code (144 atoms): 72 s on one H100.", "DD-r²SCAN in our DFT code: both charges' relaxations, the points of both curves, and the searches for lower electronic states (144 atoms): 372 s on one H100.", "DD-r²SCAN relaxation of the perfect supercell, and band edges in the primitive cell, in our DFT code (144 atoms): 17 s on one H200.", "HISS in our DFT code: both charges' relaxations, the points of both curves, and the searches for lower electronic states (144 atoms): 414 s on one H100.", "HISS relaxation of the perfect supercell, and band edges in the primitive cell, in our DFT code (144 atoms): 49 s on one H200.", "r²SCAN in our DFT code: both charges' relaxations, the points of both curves, and the searches for lower electronic states (144 atoms): 1,377 s on 32 vCPUs (Intel Xeon 6975P-C).", "r²SCAN relaxation of the perfect supercell, and band edges in the primitive cell, in our DFT code (144 atoms): 20 s on 32 vCPUs (AMD EPYC)."]}